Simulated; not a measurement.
{"formula": "HfTi2NiRh2Al3", "space_group": "Amm2", "property": "electric field gradients and quadrupole couplings", "method": {"name": "r²SCAN", "program": "our DFT code", "known_error": "In our tests on 74 crystals, 83 quadrupole couplings of various elements lay typically 10% from the measured ones, and within 25% four times in five, though small ones can be far off."}, "notes": ["The gradients are for atoms at rest. Vzz is the tensor's principal value of largest size. A coupling is the size of eQVzz/h, for the isotope's tabulated quadrupole moment Q (Stone, IAEA, INDC(NDS)-0833, 2021). A site's number counts its element's sites in the structure's order.", "Spin–orbit coupling is left out, which can move the gradients at and beside Hf. In our tests it moved some heavy elements' by next to nothing, and Bi's in Bi₂Se₃ by over half.", "The gradient at Ni is less sure than the known error says. In our repeats of gradients over 0.3 × 10²¹ V/m² that passed our other checks, our DFT code's and VASP's sizes differed by over a quarter at 17 of 48 sites of Ni and 12 of 44 of Ir, against 4% of all others."], "caution": "Some of these results are doubtful; see the notes after them.", "values": {"sites": {"Hf": {"Vzz_1e21_V_per_m2": 10.4, "asymmetry": 0.59, "isotope": "177Hf", "quadrupole_coupling_size_MHz": 849, "highest_NQR_line_MHz": 175}, "Ti": {"Vzz_1e21_V_per_m2": 2.28, "asymmetry": 0.26, "isotope": "49Ti", "quadrupole_coupling_size_MHz": 13.6, "highest_NQR_line_MHz": 2.9}, "Ni": {"Vzz_1e21_V_per_m2": 3.23, "asymmetry": 0.07, "isotope": "61Ni", "quadrupole_coupling_size_MHz": 12.6, "highest_NQR_line_MHz": 6.33}, "Rh": {"Vzz_1e21_V_per_m2": 14.3, "asymmetry": 0.11}, "Al1": {"Vzz_1e21_V_per_m2": 0.97, "asymmetry": 0.37, "Vzz_axis": "along a", "isotope": "27Al", "quadrupole_coupling_size_MHz": 3.45, "highest_NQR_line_MHz": 1.01}, "Al2": {"Vzz_1e21_V_per_m2": 1.47, "asymmetry": 0.57, "Vzz_axis": "along a", "isotope": "27Al", "quadrupole_coupling_size_MHz": 5.22, "highest_NQR_line_MHz": 1.48}}}, "structure": {"cell": {"a": 3.106, "b": 12.426, "c": 7.098}, "sites": [["Hf", "2a", 0, 0, 0], ["Ti", "4d", 0, 0.1962, 0.4064], ["Ni", "2a", 0, 0, 0.6085], ["Rh", "4e", 0.5, 0.1696, 0.1076], ["Al", "2b", 0.5, 0, 0.3524], ["Al", "4e", 0.5, 0.133, 0.7305]], "relaxed_in": "r²SCAN", "starting_structure": "a calculated one from the Open Quantum Materials Database"}, "ground_state": {"method": "r²SCAN", "program": "our DFT code", "energy_above_hull_meV_per_atom": 47, "magnetic_order": "none"}, "notes_on_the_results": {"notes": ["By Löwdin's projections, Al1's p orbital along the axis of Vzz holds 0.79 electrons, and the two across it 0.88 each on average; Al2's p orbital along the axis of Vzz holds 0.78 electrons, and the two across it 0.89 each on average. These counts move charge from anions to cations, so they compare only between sites with like neighbours, and to about 0.03 electron. In our tests an imbalance of under 0.2 electron followed the gradient poorly.", "At Hf, Ti, Ni and Rh, a coarser mesh of k-points may change the gradient by up to a quarter, or by 0.04 × 10²¹ V/m² where it is small."]}, "run_times": {"this_property": ["Our DFT code, r²SCAN single point with electric field gradients, 2 runs (9 atoms): 20 s (1,440 k-points) and 45 s (2,880 k-points) on 16 vCPUs (AMD EPYC).", "Our DFT code, r²SCAN single point (9 atoms, 660 k-points): 41 s on 4 vCPUs (AMD EPYC).", "Together these used 20 vCPU-minutes."]}}